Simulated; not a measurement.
{"formula": "Cu6Al5", "space_group": "Cmmm", "property": "orbital make-up of the electronic states", "method": {"name": "r²SCAN, with Löwdin's projections of the states", "program": "our DFT code", "known_error": "In our tests on 61 crystals, our DFT code and VASP agreed within 0.05 eV on a centre and 1 point on a share nine times in ten, but another choice of orbitals often changes a share by 10 to 60% of itself, and typically moves a centre by 0.1 eV, or by 0.3 for an early metal's d and 0.7 for a metal's p."}, "notes": ["Our DFT code projects the states on free atoms' orbitals, made orthogonal by Löwdin's method, and our own script averages over energy, so counts and shares are approximate.", "A shell's centre is the mean energy of the middle 80% of its filled states, over all its element's atoms, and its marks are the means around their 10% and 90% points. Its count includes its share of the bonds, so a formally empty shell has one too.", "Energies are from the Fermi level, and states are counted down to −12 eV, or −17 for Al 3p. A shell may have gaps between its marks, so its centre is a mean and needn't be a level. Weight in a distant band can pull a mark far out, and the centre too.", "Densities of states are of both spins, and are converged to about 5%, except beside narrow peaks and in dips. Those at the Fermi level are averaged over about 0.1 eV, so beside a steep edge they take in its tail.", "The rest of the states lies in shells that aren't named, such as most elements' outer s, or in no orbital, as between the atoms. Most metals' empty p shells aren't projected on, so their neighbours' counts and shares take in part of that weight."], "values": {"filled_shells": {"Cu 3d": {"electrons_per_atom": 9.7, "centre_eV": -4.02, "lower_mark_eV": -5.1, "upper_mark_eV": -3.0}, "Al 3p": {"electrons_per_atom": 2.6, "centre_eV": -4.35, "lower_mark_eV": -8.5, "upper_mark_eV": -0.9}}, "states_at_the_fermi_level_per_eV_per_atom": 0.2, "mean_states_per_eV_per_atom_in_ranges_from_the_fermi_level": {"−1.5 to 0 eV": 0.27, "−0.3 to 0 eV": 0.22, "0 to 0.3 eV": 0.19, "0 to 1.5 eV": 0.25}, "shares_at_the_fermi_level_percent": {"Al 3p": 54, "Cu 3d": 17, "the rest": 29}, "states_at_the_fermi_level_per_eV_per_atom_of_its_element": {"Cu 3d": 0.061, "Al 3p": 0.24}}, "structure": {"cell": {"a": 4.082, "b": 12.146, "c": 5.951}, "sites": [["Cu", "4k", 0, 0, 0.2689], ["Cu", "8n", 0, 0.3431, 0.2622], ["Al", "2b", 0.5, 0, 0], ["Al", "4i", 0, 0.1654, 0], ["Al", "4j", 0, 0.1694, 0.5]], "relaxed_in": "r²SCAN", "starting_structure": "a calculated one from the Alexandria database"}, "ground_state": {"method": "r²SCAN", "program": "our DFT code", "energy_above_hull_meV_per_atom": 86, "magnetic_order": "none"}, "notes_on_the_results": {"notes": ["Within 1.5 eV of the Fermi level the density of states, per eV and atom and averaged over about 0.1 eV, is highest (0.35) at the lower end of that range. Within 1.5 eV of the Fermi level it is lowest (0.19) at +0.35 eV."]}, "run_times": {"this_property": ["Our DFT code, r²SCAN single point with density of states (11 atoms, 486 k-points, 3,179-point k-mesh for the density of states): 51 s on 16 vCPUs (Intel Xeon)."]}}